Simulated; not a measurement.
{"material": "TiAl on InAlAs₂(001)", "family": "semiconductors under one contact", "design": {"semiconductor": "InAlAs2", "face": "(001)", "contact": "TiAl"}, "name": "TiAl on InAlAs₂(001)", "semiconductor": "InAlAs2", "semiconductor_face": "(001)", "contact": "TiAl", "contact_structure": "L1₀", "contact_space_group": "P4/mmm", "spin": "none, so any magnetic order is left out", "terminating_element": null, "segregated_element": null, "method": "Periodic cells of alternating semiconductor and contact, each with two interfaces and its own orientation of the contact, which takes the strain. The learned potential PET-MAD chose each cell's endings and arrangement. Our DFT code then relaxed all but the semiconductor's middle in r²SCAN (PAW, 480 eV). A barrier joins r²SCAN's Fermi level to the bulk's HSE06 band edges through the electrostatic potential in that middle, with spin–orbit coupling in the valence edge. It and the interface energy are means of the cell's two interfaces. The interface energy is against the bulk semiconductor and the strained contact, whose strain energy is the learned potential's, at the chemical potentials given, which are in the middle of any range that is left free, and against the pure element for any added atoms. That with no reservoir has each cell at the potentials that favour it least, of those that the two crystals allow with the difference between the two mixed elements held as given. A relaxation has settled once its forces are under 0.12 eV/Å and the next step promises under 0.03 eV, or once they are under 0.35 eV/Å and two steps have gained under 0.03 eV.", "check_against_measurements": {"summary": "The calculated electron barriers were compared with 84 published values, for cleanly laid metals and a few silicides on 16 semiconductors, and their difference between two semiconductors under one contact was 0.42 eV off (root mean square), or 0.38 eV without two partly finished cases. Diamond, SiC, GaN and ZnO were then set aside, as their barriers had been 0.6 to 1.2 eV off in separate checks of changing the contact, and on the other eleven it was 0.30 eV off, against 0.58 eV for predicting none, with barriers that were 0.16 eV too low on average, and nearly 0.4 eV on ZnS, ZnTe and CdTe. The difference between two contacts on one III–V crystal was worse than predicting none, and so was that between two nitrides or other such compounds on Si or Ge. On Ge, counting a later comparison, six of the seven contacts that were calculated under 0.35 eV measure 0.49 to 0.60. The ordered alloys, InAs, GaSb, AlSb, AlP, BP, BAs, BeTe, CdSe, the polar faces of CdS, compound contacts on any of these but Si and Ge, hole barriers, interface energies and the effect of changing the face are unchecked.", "properties": {"electron barrier": {"bar": "missed, with an error in a change of 0.42 eV, against a bar of 0.40 and 1.50 for predicting no change, once two partly finished cases are counted", "least_change_taken_as_resolved": "0.45 eV"}}, "failed": {"a barrier's change between two contacts on one III–V crystal": "an error in a change of 0.22 eV, against a bar of 0.40 and 0.17 for predicting no change", "a barrier's change between two nitrides or other such compounds on Si or Ge": "an error in a change of 0.36 eV, against a bar of 0.40 and 0.26 for predicting no change"}}, "notes": ["arsenic's chemical potential is against its layers as r²SCAN relaxed them, which lie much further apart than in grey arsenic", "every interface is clean and at 0 K; the search lets the outer 3 to 4 Å of each crystal mix, which for a reactive metal can take up most or all of the contact, as that may be only 11 Å thick", "the search is short and can miss the lowest arrangement, and the barriers have no image lowering or band bending", "the k-mesh is shifted to leave out the zone's centre, so states at a band's very edge aren't sampled; a negative barrier means that the Fermi level lies in the band, and its size is rough", "VASP supplied the band edges' small steps from the k-mesh to the true extrema, and the spin–orbit shift", "the two mixed elements' chemical potentials differ as the energies of formation of InAs and AlAs do, or as nearly as the contact allows", "InAlAs₂ is an ordered crystal, which stands for the alloy with equal parts"], "caution": "Some of these results are doubtful; see the notes after them.", "electron_barrier_eV": 0.47, "hole_barrier_eV": 0.89, "hse06_band_gap_eV": 1.36, "interface_energy_J_per_m2": 0.34, "interface_energy_with_no_reservoir_J_per_m2": 0.63, "values_are": "means over the cells", "cells_without_a_result": 0, "barrier_standard_error_eV": 0.08, "barrier_standard_error_is": "from the 0.14 eV by which such a contact's cells usually scatter", "chemical_potentials_against_the_elements_eV": {"In": -0.22, "Al": -0.69, "As": -0.53, "Ti": -0.22}, "cells": [{"contact_face": "(110)", "contact_strains_percent": [2.2, -1.4], "area_angstrom2": 69.1, "formula": "Al38As34In16Ti30", "electron_barrier_eV": 0.55, "hole_barrier_eV": 0.81, "interface_energy_J_per_m2": 0.19, "rough_electron_barriers_at_the_semiconductors_upper_and_lower_faces_from_the_field_in_its_middle_eV": [0.6, 0.5], "depth_of_the_deepest_atom_whose_bonding_differs_from_the_bulks_angstrom": 4.2, "k_mesh": [4, 4, 1], "largest_force_eV_per_angstrom": 0.046, "relaxation_settled": true, "thickest_mixed_layer_angstrom": 0.0, "contact_atoms": 54, "contact_atoms_over_3.6_angstrom_from_the_semiconductors": 30, "structure_from_the_learned_potential": {"lattice_angstrom": [[8.311, 0.0, 0.0], [0.0, 8.311, 0.0], [2.088, -2.123, 35.753]], "species": ["Ti", "Ti", "Ti", "Ti", "Ti", "Ti", "Al", "Al", "Al", "Al", "Al", "Al", "Ti", "Ti", "Ti", "Ti", "Ti", "Ti", "As", "As", "As", "As", "As", "As", "In", "In", "In", "In", "As", "As", "As", "As", "Al", "Al", "Al", "Al", "As", "As", "As", "As", "In", "In", "In", "In", "As", "As", "As", "As", "Al", "Al", "Al", "Al", "As", "As", "As", "As", "In", "In", "In", "In", "As", "As", "As", "As", "Al", "Al", "Al", "Al", "As", "As", "As", "As", "In", "In", "In", "In", "Al", "Al", "As", "As", "As", "As", "Ti", "Ti", "Ti", "Ti", "Ti", "Ti", "Al", "Al", "Al", "Al", "Al", "Al", "Ti", "Ti", "Ti", "Ti", "Ti", "Ti", "Al", "Al", "Al", "Al", "Al", "Al", "Ti", "Ti", "Ti", "Ti", "Ti", "Ti", "Al", "Al", "Al", "Al", "Al", "Al"], "cartesian_positions_angstrom": [[8.296, 1.427, -16.684], [4.14, 1.427, -16.684], [8.296, 6.947, -16.685], [4.14, 6.947, -16.685], [8.296, 4.187, -16.654], [4.14, 4.187, -16.654], [2.061, 0.029, -15.41], [6.216, 0.029, -15.41], [6.218, 5.569, -15.344], [2.062, 5.569, -15.344], [6.218, 2.8, -15.344], [2.062, 2.8, -15.344], [4.141, 4.18, -13.824], [8.297, 4.18, -13.824], [4.14, 1.416, -13.859], [8.295, 1.416, -13.859], [4.14, 6.944, -13.86], [8.295, 6.944, -13.86], [2.063, 0.027, -12.855], [6.218, 0.027, -12.855], [2.066, 5.516, -12.57], [6.222, 5.516, -12.57], [6.222, 2.846, -12.57], [2.067, 2.846, -12.57], [2.082, 1.502, -10.112], [6.238, 1.502, -10.112], [2.076, 6.831, -10.107], [6.232, 6.831, -10.107], [8.316, 2.08, -8.621], [4.16, 2.08, -8.621], [4.154, 6.245, -8.62], [8.31, 6.245, -8.62], [0.003, 0.006, -7.233], [0.0, 4.163, -7.281], [4.158, 8.318, -7.233], [4.156, 4.163, -7.281], [6.236, 0.001, -5.893], [6.234, 4.156, -5.924], [2.081, 0.001, -5.893], [2.079, 4.156, -5.924], [6.233, 6.233, -4.298], [6.233, 2.078, -4.298], [2.078, 6.233, -4.298], [2.078, 2.078, -4.298], [0.0, 6.233, -2.695], [0.0, 2.078, -2.695], [4.156, 6.233, -2.695], [4.156, 2.078, -2.695], [0.0, 0.0, -1.348], [0.0, 4.156, -1.348], [4.156, 8.311, -1.348], [4.156, 4.156, -1.348], [6.233, 0.0, 0.0], [6.233, 4.156, 0.0], [2.078, 0.0, 0.0], [2.078, 4.156, 0.0], [6.233, 6.233, 1.603], [6.233, 2.078, 1.603], [2.078, 6.233, 1.603], [2.078, 2.078, 1.603], [0.0, 6.233, 3.206], [0.0, 2.078, 3.206], [4.156, 6.233, 3.206], [4.156, 2.078, 3.206], [0.0, 0.0, 4.554], [0.0, 4.156, 4.554], [4.156, 8.311, 4.554], [4.156, 4.156, 4.554], [6.232, 0.011, 5.904], [6.233, 4.127, 5.904], [2.077, 0.011, 5.904], [2.078, 4.127, 5.904], [6.226, 6.224, 7.49], [2.07, 6.224, 7.49], [2.084, 2.069, 7.592], [6.239, 2.069, 7.592], [8.303, 6.219, 9.335], [4.147, 6.219, 9.335], [8.302, 0.51, 9.54], [8.302, 3.623, 9.542], [4.147, 0.51, 9.54], [4.147, 3.623, 9.542], [2.071, 2.06, 10.467], [6.227, 2.06, 10.467], [6.226, 7.574, 10.655], [2.07, 4.861, 10.661], [6.225, 4.861, 10.661], [2.07, 7.574, 10.655], [8.303, 6.22, 12.09], [4.147, 6.22, 12.09], [8.304, 0.681, 12.11], [4.148, 0.681, 12.11], [8.304, 3.449, 12.112], [4.148, 3.449, 12.112], [2.072, 2.065, 13.411], [6.227, 2.065, 13.411], [2.072, 7.602, 13.47], [6.228, 7.602, 13.47], [2.072, 4.84, 13.473], [6.227, 4.84, 13.473], [8.304, 3.444, 14.866], [4.149, 3.444, 14.866], [8.304, 6.222, 14.868], [4.149, 6.222, 14.868], [8.304, 0.687, 14.865], [4.149, 0.687, 14.865], [2.072, 4.836, 16.261], [6.227, 4.836, 16.261], [2.072, 7.605, 16.261], [6.227, 7.605, 16.261], [2.072, 2.065, 16.253], [6.228, 2.065, 16.253], [8.305, 3.445, 17.654], [4.149, 3.445, 17.654], [8.305, 6.221, 17.639], [4.149, 6.221, 17.639], [8.305, 0.684, 17.654], [4.149, 0.684, 17.654]]}, "structure_relaxed_in_r2scan": {"lattice_angstrom": [[8.311, 0.0, 0.0], [0.0, 8.311, 0.0], [2.083, -2.125, 35.779]], "species": ["Ti", "Ti", "Ti", "Ti", "Ti", "Ti", "Al", "Al", "Al", "Al", "Al", "Al", "Ti", "Ti", "Ti", "Ti", "Ti", "Ti", "As", "As", "As", "As", "As", "As", "In", "In", "In", "In", "As", "As", "As", "As", "Al", "Al", "Al", "Al", "As", "As", "As", "As", "In", "In", "In", "In", "As", "As", "As", "As", "Al", "Al", "Al", "Al", "As", "As", "As", "As", "In", "In", "In", "In", "As", "As", "As", "As", "Al", "Al", "Al", "Al", "As", "As", "As", "As", "In", "In", "In", "In", "Al", "Al", "As", "As", "As", "As", "Ti", "Ti", "Ti", "Ti", "Ti", "Ti", "Al", "Al", "Al", "Al", "Al", "Al", "Ti", "Ti", "Ti", "Ti", "Ti", "Ti", "Al", "Al", "Al", "Al", "Al", "Al", "Ti", "Ti", "Ti", "Ti", "Ti", "Ti", "Al", "Al", "Al", "Al", "Al", "Al"], "cartesian_positions_angstrom": [[8.3, 1.43, -16.738], [4.145, 1.43, -16.738], [8.3, 6.949, -16.738], [4.145, 6.949, -16.738], [8.301, 4.189, -16.675], [4.145, 4.189, -16.675], [2.067, 0.032, -15.49], [6.222, 0.032, -15.49], [6.223, 5.566, -15.416], [2.067, 5.566, -15.416], [6.223, 2.811, -15.414], [2.067, 2.811, -15.414], [4.145, 4.186, -13.813], [8.301, 4.186, -13.813], [4.145, 1.421, -13.965], [8.301, 1.421, -13.965], [4.145, 6.951, -13.964], [8.301, 6.951, -13.964], [2.067, 0.033, -12.946], [6.222, 0.033, -12.946], [2.068, 5.595, -12.687], [6.223, 5.595, -12.687], [6.224, 2.776, -12.686], [2.068, 2.777, -12.686], [2.079, 1.434, -10.077], [6.234, 1.434, -10.076], [2.079, 6.871, -10.074], [6.234, 6.871, -10.074], [8.312, 2.108, -8.625], [4.157, 2.108, -8.625], [4.156, 6.201, -8.622], [8.312, 6.201, -8.622], [0.0, -0.0, -7.255], [0.001, 4.155, -7.254], [4.156, 8.311, -7.255], [4.156, 4.155, -7.254], [6.234, 0.0, -5.897], [6.234, 4.155, -5.901], [2.078, 0.0, -5.897], [2.078, 4.155, -5.901], [6.233, 6.233, -4.298], [6.233, 2.078, -4.298], [2.078, 6.233, -4.298], [2.078, 2.078, -4.298], [0.0, 6.233, -2.695], [0.0, 2.078, -2.695], [4.156, 6.233, -2.695], [4.156, 2.078, -2.695], [0.0, 0.0, -1.348], [0.0, 4.156, -1.348], [4.156, 8.311, -1.348], [4.156, 4.156, -1.348], [6.233, 0.0, 0.0], [6.233, 4.156, 0.0], [2.078, 0.0, 0.0], [2.078, 4.156, 0.0], [6.233, 6.233, 1.603], [6.233, 2.078, 1.603], [2.078, 6.233, 1.603], [2.078, 2.078, 1.603], [0.0, 6.233, 3.206], [0.0, 2.078, 3.206], [4.156, 6.233, 3.206], [4.156, 2.078, 3.206], [0.0, 0.0, 4.554], [0.0, 4.156, 4.554], [4.156, 8.311, 4.554], [4.156, 4.156, 4.554], [6.233, -0.006, 5.918], [6.233, 4.154, 5.918], [2.078, -0.006, 5.918], [2.077, 4.154, 5.918], [6.23, 6.229, 7.554], [2.074, 6.229, 7.554], [2.075, 2.074, 7.569], [6.231, 2.074, 7.569], [8.307, 6.221, 9.368], [4.152, 6.221, 9.368], [8.307, 0.532, 9.534], [8.307, 3.6, 9.534], [4.151, 0.532, 9.534], [4.151, 3.6, 9.534], [2.073, 2.066, 10.434], [6.229, 2.066, 10.434], [6.229, 7.598, 10.653], [2.073, 4.844, 10.656], [6.229, 4.844, 10.656], [2.073, 7.598, 10.653], [8.306, 6.221, 12.09], [4.151, 6.221, 12.09], [8.306, 0.683, 12.095], [4.151, 0.683, 12.095], [8.306, 3.447, 12.096], [4.151, 3.447, 12.096], [2.073, 2.064, 13.363], [6.229, 2.064, 13.363], [2.073, 7.613, 13.451], [6.229, 7.613, 13.451], [2.073, 4.827, 13.452], [6.228, 4.827, 13.452], [8.306, 3.438, 14.851], [4.151, 3.438, 14.851], [8.306, 6.22, 14.846], [4.15, 6.22, 14.846], [8.306, 0.69, 14.851], [4.151, 0.69, 14.851], [2.073, 4.832, 16.244], [6.228, 4.832, 16.244], [2.073, 7.608, 16.245], [6.228, 7.608, 16.245], [2.073, 2.064, 16.256], [6.228, 2.064, 16.256], [8.306, 3.436, 17.636], [4.15, 3.436, 17.636], [8.306, 6.22, 17.604], [4.15, 6.22, 17.604], [8.306, 0.692, 17.636], [4.15, 0.692, 17.636]]}}, {"contact_face": "(001)", "contact_strains_percent": [-1.4, -1.4], "area_angstrom2": 69.1, "formula": "Al42As33In17Ti36", "electron_barrier_eV": 0.43, "hole_barrier_eV": 0.93, "interface_energy_J_per_m2": 0.46, "rough_electron_barriers_at_the_semiconductors_upper_and_lower_faces_from_the_field_in_its_middle_eV": [0.34, 0.52], "depth_of_the_deepest_atom_whose_bonding_differs_from_the_bulks_angstrom": 4.4, "k_mesh": [4, 4, 1], "largest_force_eV_per_angstrom": 0.092, "relaxation_settled": true, "thickest_mixed_layer_angstrom": 2.6, "contact_atoms": 63, "contact_atoms_over_3.6_angstrom_from_the_semiconductors": 37, "structure_from_the_learned_potential": {"lattice_angstrom": [[8.311, 0.0, 0.0], [0.0, 8.311, 0.0], [-3.926, 0.863, 37.445]], "species": ["Al", "Al", "Al", "Al", "Al", "Al", "Al", "Al", "Al", "Ti", "Ti", "Ti", "Ti", "Ti", "As", "Ti", "Ti", "As", "As", "As", "In", "In", "Ti", "In", "In", "As", "As", "As", "As", "In", "Al", "Al", "Al", "Al", "As", "As", "As", "As", "In", "In", "In", "In", "As", "As", "As", "As", "Al", "Al", "Al", "Al", "As", "As", "As", "As", "In", "In", "In", "In", "As", "As", "As", "As", "Al", "Al", "Al", "Al", "As", "As", "As", "As", "In", "In", "In", "In", "Ti", "Al", "Al", "Al", "As", "As", "As", "As", "As", "Ti", "Ti", "Ti", "Ti", "Ti", "Ti", "Ti", "Ti", "Ti", "Al", "Al", "Al", "Al", "Al", "Al", "Al", "Al", "Al", "Ti", "Ti", "Ti", "Ti", "Ti", "Ti", "Ti", "Ti", "Ti", "Al", "Al", "Al", "Al", "Al", "Al", "Al", "Al", "Al", "Ti", "Ti", "Ti", "Ti", "Ti", "Ti", "Ti", "Ti", "Ti"], "cartesian_positions_angstrom": [[1.862, 6.02, -15.407], [1.892, 0.461, -15.32], [7.349, 0.465, -15.326], [4.629, 3.251, -15.306], [1.823, 3.181, -15.312], [4.624, 6.077, -15.276], [7.336, 5.987, -15.281], [7.382, 3.238, -15.256], [4.597, 0.476, -15.21], [5.99, 1.852, -13.243], [0.495, 1.498, -13.237], [3.258, 2.098, -13.164], [0.645, 4.706, -13.332], [5.748, 4.692, -13.162], [0.4, 7.213, -13.17], [3.032, 7.295, -13.114], [6.153, 7.457, -13.09], [3.188, 4.722, -13.076], [7.643, 3.36, -11.782], [2.005, 0.724, -11.354], [4.942, 3.246, -10.878], [7.162, 0.773, -10.703], [4.234, 0.248, -10.483], [6.172, 6.053, -10.511], [2.041, 5.959, -10.428], [4.146, 6.43, -8.714], [8.243, 6.185, -8.755], [4.365, 2.071, -8.521], [8.231, 1.984, -8.529], [2.027, 2.991, -9.767], [0.088, -0.1, -7.283], [-0.125, 4.16, -7.311], [4.25, 8.312, -7.144], [4.118, 4.267, -7.292], [6.341, -0.016, -5.884], [6.166, 4.184, -5.906], [2.13, -0.012, -5.899], [2.009, 4.16, -5.97], [6.233, 6.233, -4.298], [6.233, 2.078, -4.298], [2.078, 6.233, -4.298], [2.078, 2.078, -4.298], [0.0, 6.233, -2.695], [0.0, 2.078, -2.695], [4.156, 6.233, -2.695], [4.156, 2.078, -2.695], [0.0, 0.0, -1.348], [0.0, 4.156, -1.348], [4.156, 8.311, -1.348], [4.156, 4.156, -1.348], [6.233, 0.0, 0.0], [6.233, 4.156, 0.0], [2.078, 0.0, 0.0], [2.078, 4.156, 0.0], [6.233, 6.233, 1.603], [6.233, 2.078, 1.603], [2.078, 6.233, 1.603], [2.078, 2.078, 1.603], [0.0, 6.233, 3.206], [0.0, 2.078, 3.206], [4.156, 6.233, 3.206], [4.156, 2.078, 3.206], [0.0, 0.0, 4.554], [0.0, 4.156, 4.554], [4.156, 8.311, 4.554], [4.156, 4.156, 4.554], [6.224, -0.053, 5.885], [6.22, 4.174, 6.18], [2.085, -0.008, 5.764], [2.079, 4.155, 5.929], [5.208, 6.396, 7.424], [7.004, 1.898, 7.393], [1.778, 1.995, 7.359], [2.032, 6.306, 7.411], [6.225, 4.144, 9.412], [3.451, 6.8, 9.753], [0.574, 1.331, 9.762], [0.691, 6.827, 9.749], [3.186, 1.138, 9.774], [3.722, 4.188, 9.928], [0.461, 4.125, 9.946], [6.286, 6.676, 9.979], [6.247, 1.615, 9.991], [4.846, 8.297, 11.647], [7.58, 8.265, 11.693], [2.085, 2.722, 11.686], [2.093, 5.438, 11.746], [2.021, 8.221, 11.743], [4.838, 2.761, 11.805], [4.885, 5.5, 11.867], [7.614, 2.762, 11.874], [7.608, 5.462, 11.892], [3.445, 1.323, 13.825], [3.453, 6.893, 13.836], [0.69, 1.322, 13.842], [0.692, 6.884, 13.844], [6.21, 1.325, 13.849], [6.22, 6.914, 13.859], [3.447, 4.097, 13.863], [0.717, 4.095, 13.876], [6.222, 4.103, 13.9], [4.836, 2.715, 15.928], [4.839, 8.262, 15.946], [4.836, 5.497, 15.912], [2.074, 2.715, 15.944], [2.069, 8.259, 15.916], [2.076, 5.489, 15.934], [7.616, 2.711, 15.92], [7.607, 8.263, 15.928], [7.616, 5.5, 15.927], [6.217, 4.103, 18.006], [6.238, 1.339, 18.008], [6.225, 6.868, 18.007], [3.467, 4.112, 18.012], [3.451, 1.336, 18.0], [3.454, 6.862, 18.008], [0.688, 4.105, 17.995], [0.682, 1.332, 18.008], [0.69, 6.888, 18.004], [4.834, 2.687, 20.09], [4.829, 8.258, 20.024], [4.841, 5.481, 20.155], [2.07, 2.726, 20.064], [2.087, 8.274, 20.093], [2.046, 5.488, 20.088], [7.627, 2.74, 20.093], [7.618, 8.262, 20.124], [7.627, 5.484, 20.031]]}, "structure_relaxed_in_r2scan": {"lattice_angstrom": [[8.311, 0.0, 0.0], [0.0, 8.311, 0.0], [-3.913, 0.863, 37.357]], "species": ["Al", "Al", "Al", "Al", "Al", "Al", "Al", "Al", "Al", "Ti", "Ti", "Ti", "Ti", "Ti", "As", "Ti", "Ti", "As", "As", "As", "In", "In", "Ti", "In", "In", "As", "As", "As", "As", "In", "Al", "Al", "Al", "Al", "As", "As", "As", "As", "In", "In", "In", "In", "As", "As", "As", "As", "Al", "Al", "Al", "Al", "As", "As", "As", "As", "In", "In", "In", "In", "As", "As", "As", "As", "Al", "Al", "Al", "Al", "As", "As", "As", "As", "In", "In", "In", "In", "Ti", "Al", "Al", "Al", "As", "As", "As", "As", "As", "Ti", "Ti", "Ti", "Ti", "Ti", "Ti", "Ti", "Ti", "Ti", "Al", "Al", "Al", "Al", "Al", "Al", "Al", "Al", "Al", "Ti", "Ti", "Ti", "Ti", "Ti", "Ti", "Ti", "Ti", "Ti", "Al", "Al", "Al", "Al", "Al", "Al", "Al", "Al", "Al", "Ti", "Ti", "Ti", "Ti", "Ti", "Ti", "Ti", "Ti", "Ti"], "cartesian_positions_angstrom": [[1.843, 6.014, -15.411], [1.884, 0.464, -15.316], [7.334, 0.472, -15.32], [4.621, 3.246, -15.303], [1.807, 3.173, -15.313], [4.616, 6.074, -15.276], [7.307, 5.985, -15.27], [7.357, 3.218, -15.244], [4.608, 0.482, -15.196], [6.007, 1.879, -13.243], [0.491, 1.483, -13.238], [3.248, 2.104, -13.19], [0.558, 4.664, -13.355], [5.668, 4.669, -13.139], [0.4, 7.196, -13.241], [3.051, 7.297, -13.111], [6.156, 7.446, -13.102], [3.129, 4.698, -13.211], [7.604, 3.348, -11.728], [2.01, 0.733, -11.34], [4.921, 3.166, -10.854], [7.181, 0.716, -10.725], [4.246, 0.062, -10.614], [6.194, 5.989, -10.503], [2.115, 5.92, -10.449], [4.185, 6.395, -8.671], [8.285, 6.213, -8.768], [4.251, 2.097, -8.518], [8.185, 2.004, -8.54], [1.976, 3.024, -9.804], [0.106, -0.078, -7.286], [-0.115, 4.184, -7.318], [4.266, 8.33, -7.166], [4.138, 4.253, -7.268], [6.349, -0.01, -5.876], [6.184, 4.186, -5.888], [2.148, -0.008, -5.889], [2.015, 4.166, -5.951], [6.233, 6.233, -4.298], [6.233, 2.078, -4.298], [2.078, 6.233, -4.298], [2.078, 2.078, -4.298], [0.0, 6.233, -2.695], [0.0, 2.078, -2.695], [4.156, 6.233, -2.695], [4.156, 2.078, -2.695], [0.0, 0.0, -1.348], [0.0, 4.156, -1.348], [4.156, 8.311, -1.348], [4.156, 4.156, -1.348], [6.233, 0.0, 0.0], [6.233, 4.156, 0.0], [2.078, 0.0, 0.0], [2.078, 4.156, 0.0], [6.233, 6.233, 1.603], [6.233, 2.078, 1.603], [2.078, 6.233, 1.603], [2.078, 2.078, 1.603], [0.0, 6.233, 3.206], [0.0, 2.078, 3.206], [4.156, 6.233, 3.206], [4.156, 2.078, 3.206], [0.0, 0.0, 4.554], [0.0, 4.156, 4.554], [4.156, 8.311, 4.554], [4.156, 4.156, 4.554], [6.223, -0.064, 5.9], [6.2, 4.206, 6.104], [2.086, 0.022, 5.782], [2.075, 4.16, 5.931], [5.176, 6.37, 7.44], [6.976, 1.94, 7.374], [1.732, 2.022, 7.425], [1.97, 6.32, 7.431], [6.254, 4.114, 9.452], [3.437, 6.809, 9.794], [0.626, 1.31, 9.833], [0.686, 6.825, 9.772], [3.223, 1.129, 9.807], [3.746, 4.195, 9.946], [0.476, 4.114, 9.978], [6.276, 6.652, 9.99], [6.298, 1.592, 10.008], [4.866, 8.278, 11.697], [7.592, 8.264, 11.738], [2.094, 2.719, 11.762], [2.099, 5.432, 11.79], [2.042, 8.213, 11.804], [4.833, 2.732, 11.823], [4.885, 5.496, 11.914], [7.63, 2.75, 11.916], [7.621, 5.462, 11.919], [3.465, 1.317, 13.856], [3.467, 6.889, 13.859], [0.698, 1.321, 13.864], [0.694, 6.874, 13.868], [6.216, 1.318, 13.874], [6.23, 6.905, 13.883], [3.454, 4.09, 13.888], [0.72, 4.094, 13.897], [6.228, 4.094, 13.902], [4.844, 2.717, 15.926], [4.848, 8.257, 15.967], [4.839, 5.49, 15.887], [2.081, 2.712, 15.938], [2.072, 8.256, 15.905], [2.084, 5.492, 15.929], [7.619, 2.702, 15.9], [7.62, 8.262, 15.929], [7.619, 5.494, 15.934], [6.222, 4.099, 17.971], [6.25, 1.339, 17.973], [6.225, 6.861, 17.974], [3.472, 4.113, 17.973], [3.452, 1.331, 17.963], [3.457, 6.858, 17.973], [0.688, 4.098, 17.957], [0.689, 1.332, 17.967], [0.695, 6.889, 17.968], [4.839, 2.676, 20.018], [4.837, 8.252, 19.929], [4.835, 5.476, 20.123], [2.079, 2.728, 19.98], [2.094, 8.278, 20.025], [2.044, 5.491, 20.023], [7.642, 2.742, 20.044], [7.625, 8.263, 20.076], [7.623, 5.484, 19.936]]}}, {"contact_face": "(110)", "contact_strains_percent": [4.5, -3.6], "area_angstrom2": 69.1, "formula": "Al40As37In16Ti33", "electron_barrier_eV": 0.44, "hole_barrier_eV": 0.92, "interface_energy_J_per_m2": 0.38, "rough_electron_barriers_at_the_semiconductors_upper_and_lower_faces_from_the_field_in_its_middle_eV": [0.3, 0.57], "k_mesh": [4, 2, 1], "largest_force_eV_per_angstrom": 0.065, "relaxation_settled": true, "thickest_mixed_layer_angstrom": 1.3, "contact_atoms": 57, "contact_atoms_over_3.6_angstrom_from_the_semiconductors": 35, "structure_from_the_learned_potential": {"lattice_angstrom": [[4.156, 4.156, 0.0], [-8.311, 8.311, 0.0], [-0.39, 0.167, 38.266]], "species": ["Ti", "Ti", "Ti", "Ti", "Ti", "Ti", "Al", "Al", "Al", "Al", "Al", "Al", "Ti", "Ti", "Ti", "Ti", "Ti", "Ti", "As", "As", "As", "Ti", "In", "As", "Ti", "In", "In", "In", "As", "As", "As", "As", "Al", "Al", "Al", "Al", "As", "As", "As", "As", "In", "In", "In", "In", "As", "As", "As", "As", "Al", "Al", "Al", "Al", "As", "As", "As", "As", "In", "In", "In", "In", "As", "As", "As", "As", "Al", "Al", "Al", "Al", "As", "As", "As", "As", "In", "In", "In", "In", "As", "As", "As", "As", "Al", "Al", "Al", "Al", "As", "As", "Ti", "As", "As", "As", "Ti", "Ti", "Ti", "Ti", "Ti", "Ti", "Al", "Al", "Al", "Al", "Al", "Al", "Ti", "Ti", "Ti", "Ti", "Ti", "Ti", "Al", "Al", "Al", "Al", "Al", "Al", "Ti", "Ti", "Ti", "Ti", "Ti", "Ti", "Al", "Al", "Al", "Al", "Al", "Al"], "cartesian_positions_angstrom": [[-0.98, 5.734, -16.235], [1.841, 2.928, -16.212], [-0.25, 0.834, -16.193], [-3.058, 3.646, -16.154], [-3.731, 8.486, -16.131], [-5.818, 6.406, -16.115], [-0.618, 3.265, -14.956], [1.479, 5.384, -14.866], [-6.146, 8.835, -14.82], [-1.3, 8.163, -14.79], [-3.436, 6.03, -14.727], [-4.054, 10.912, -14.643], [-0.971, 5.657, -13.545], [1.802, 3.039, -13.392], [-0.272, 0.887, -13.332], [-3.717, 8.489, -13.246], [-3.025, 3.495, -13.211], [-5.815, 6.403, -13.136], [-0.566, 3.327, -12.432], [-6.144, 8.919, -12.158], [-1.266, 7.922, -12.161], [-4.236, 11.028, -11.761], [-3.231, 6.038, -11.53], [2.36, 4.488, -11.211], [-0.026, 5.414, -11.064], [-1.972, 10.282, -10.256], [-2.14, 3.087, -10.098], [1.947, 2.166, -9.836], [-3.977, 6.159, -8.772], [-0.211, 6.235, -8.674], [-4.073, 10.367, -8.578], [-0.193, 2.137, -8.467], [-0.025, 8.301, -7.317], [-4.113, 8.208, -7.324], [0.002, -0.008, -7.208], [0.005, 4.245, -7.197], [-2.074, 8.312, -5.923], [-6.19, 8.306, -5.938], [2.086, 4.157, -5.882], [-2.113, 4.159, -5.912], [-2.078, 6.233, -4.298], [-6.233, 6.233, -4.298], [2.078, 2.078, -4.298], [2.078, 6.233, -4.298], [0.0, 6.233, -2.695], [-4.156, 6.233, -2.695], [-4.156, 10.389, -2.695], [0.0, 2.078, -2.695], [0.0, 8.311, -1.348], [-4.156, 8.311, -1.348], [0.0, 0.0, -1.348], [0.0, 4.156, -1.348], [-2.078, 8.311, 0.0], [-6.233, 8.311, 0.0], [2.078, 4.156, 0.0], [-2.078, 4.156, 0.0], [-2.078, 6.233, 1.603], [-6.233, 6.233, 1.603], [2.078, 2.078, 1.603], [2.078, 6.233, 1.603], [0.0, 6.233, 3.206], [-4.156, 6.233, 3.206], [-4.156, 10.389, 3.206], [0.0, 2.078, 3.206], [0.0, 8.311, 4.554], [-4.156, 8.311, 4.554], [0.0, 0.0, 4.554], [0.0, 4.156, 4.554], [-2.064, 8.249, 5.935], [-6.219, 8.252, 5.894], [2.06, 4.233, 5.861], [-2.091, 4.194, 5.98], [-6.187, 10.428, 7.322], [-6.153, 6.165, 7.507], [1.948, 6.248, 7.546], [-2.159, 6.248, 7.663], [0.05, 1.95, 8.895], [-4.167, 10.367, 8.976], [-4.226, 6.198, 9.317], [-0.045, 6.267, 9.371], [0.139, 3.902, 10.268], [-8.027, 8.264, 10.305], [-4.56, 8.42, 10.456], [-0.409, 8.422, 11.031], [2.325, 3.992, 11.426], [-2.621, 9.293, 11.625], [0.937, 6.087, 11.878], [-6.486, 8.855, 12.271], [-1.099, 3.536, 12.412], [-3.702, 6.237, 12.659], [-0.676, 0.995, 13.446], [-4.132, 8.615, 13.536], [1.431, 3.028, 13.532], [-6.178, 6.496, 13.576], [-1.32, 6.004, 13.623], [-3.439, 3.871, 13.629], [1.093, 5.544, 14.881], [-4.467, 11.062, 14.962], [-0.983, 3.464, 15.075], [-6.557, 8.975, 15.064], [-1.707, 8.326, 15.113], [-3.767, 6.239, 15.18], [-0.661, 1.029, 16.367], [1.425, 3.118, 16.398], [-1.317, 5.872, 16.43], [-4.129, 8.667, 16.437], [-6.214, 6.587, 16.444], [-3.409, 3.783, 16.455], [1.098, 5.528, 17.828], [-4.468, 11.082, 17.824], [-1.701, 8.318, 17.856], [-0.987, 3.443, 17.847], [-6.548, 9.005, 17.841], [-3.778, 6.237, 17.884], [-1.346, 5.888, 19.248], [1.441, 3.105, 19.248], [-4.123, 8.66, 19.268], [-3.432, 3.804, 19.26], [-0.647, 1.013, 19.243], [-6.209, 6.581, 19.27], [1.09, 5.541, 20.652], [-4.448, 11.065, 20.685], [-1.702, 8.333, 20.672], [-1.002, 3.444, 20.621], [-6.533, 8.984, 20.667], [-3.802, 6.235, 20.69]]}, "structure_relaxed_in_r2scan": {"lattice_angstrom": [[4.156, 4.156, 0.0], [-8.311, 8.311, 0.0], [-0.427, 0.223, 38.268]], "species": ["Ti", "Ti", "Ti", "Ti", "Ti", "Ti", "Al", "Al", "Al", "Al", "Al", "Al", "Ti", "Ti", "Ti", "Ti", "Ti", "Ti", "As", "As", "As", "Ti", "In", "As", "Ti", "In", "In", "In", "As", "As", "As", "As", "Al", "Al", "Al", "Al", "As", "As", "As", "As", "In", "In", "In", "In", "As", "As", "As", "As", "Al", "Al", "Al", "Al", "As", "As", "As", "As", "In", "In", "In", "In", "As", "As", "As", "As", "Al", "Al", "Al", "Al", "As", "As", "As", "As", "In", "In", "In", "In", "As", "As", "As", "As", "Al", "Al", "Al", "Al", "As", "As", "Ti", "As", "As", "As", "Ti", "Ti", "Ti", "Ti", "Ti", "Ti", "Al", "Al", "Al", "Al", "Al", "Al", "Ti", "Ti", "Ti", "Ti", "Ti", "Ti", "Al", "Al", "Al", "Al", "Al", "Al", "Ti", "Ti", "Ti", "Ti", "Ti", "Ti", "Al", "Al", "Al", "Al", "Al", "Al"], "cartesian_positions_angstrom": [[-0.958, 5.689, -16.25], [1.86, 2.881, -16.204], [-0.218, 0.795, -16.177], [-3.04, 3.61, -16.14], [-3.705, 8.44, -16.128], [-5.799, 6.36, -16.108], [-0.598, 3.224, -14.926], [1.511, 5.351, -14.855], [-6.124, 8.793, -14.792], [-1.274, 8.134, -14.789], [-3.427, 5.986, -14.747], [-4.023, 10.876, -14.61], [-0.973, 5.637, -13.573], [1.836, 3.006, -13.378], [-0.261, 0.859, -13.276], [-3.662, 8.438, -13.223], [-2.999, 3.444, -13.132], [-5.768, 6.361, -13.084], [-0.516, 3.312, -12.392], [-6.085, 8.9, -12.156], [-1.248, 7.895, -12.151], [-4.199, 10.988, -11.728], [-3.221, 5.985, -11.56], [2.396, 4.497, -11.173], [0.007, 5.485, -11.137], [-1.899, 10.305, -10.215], [-2.2, 3.199, -10.087], [1.906, 2.206, -9.848], [-3.938, 6.192, -8.703], [-0.236, 6.251, -8.68], [-4.09, 10.378, -8.605], [-0.24, 2.161, -8.484], [-0.044, 8.313, -7.299], [-4.139, 8.233, -7.3], [-0.033, 0.001, -7.232], [0.002, 4.265, -7.208], [-2.092, 8.318, -5.901], [-6.227, 8.317, -5.936], [2.072, 4.158, -5.874], [-2.115, 4.157, -5.901], [-2.078, 6.233, -4.298], [-6.233, 6.233, -4.298], [2.078, 2.078, -4.298], [2.078, 6.233, -4.298], [0.0, 6.233, -2.695], [-4.156, 6.233, -2.695], [-4.156, 10.389, -2.695], [0.0, 2.078, -2.695], [0.0, 8.311, -1.348], [-4.156, 8.311, -1.348], [0.0, 0.0, -1.348], [0.0, 4.156, -1.348], [-2.078, 8.311, 0.0], [-6.233, 8.311, 0.0], [2.078, 4.156, 0.0], [-2.078, 4.156, 0.0], [-2.078, 6.233, 1.603], [-6.233, 6.233, 1.603], [2.078, 2.078, 1.603], [2.078, 6.233, 1.603], [0.0, 6.233, 3.206], [-4.156, 6.233, 3.206], [-4.156, 10.389, 3.206], [0.0, 2.078, 3.206], [0.0, 8.311, 4.554], [-4.156, 8.311, 4.554], [0.0, 0.0, 4.554], [0.0, 4.156, 4.554], [-2.066, 8.24, 5.917], [-6.218, 8.256, 5.894], [2.068, 4.225, 5.852], [-2.087, 4.197, 5.959], [-6.173, 10.429, 7.344], [-6.143, 6.152, 7.5], [1.973, 6.244, 7.524], [-2.152, 6.243, 7.661], [0.052, 1.968, 8.899], [-4.138, 10.351, 8.991], [-4.224, 6.157, 9.31], [-0.016, 6.259, 9.303], [0.166, 3.951, 10.245], [-8.035, 8.276, 10.31], [-4.53, 8.357, 10.485], [-0.39, 8.317, 11.014], [2.32, 3.961, 11.395], [-2.576, 9.284, 11.587], [0.928, 6.04, 11.996], [-6.476, 8.885, 12.248], [-1.114, 3.555, 12.41], [-3.707, 6.252, 12.627], [-0.684, 0.974, 13.394], [-4.145, 8.625, 13.519], [1.431, 3.031, 13.533], [-6.187, 6.527, 13.536], [-1.349, 6.018, 13.647], [-3.476, 3.912, 13.619], [1.092, 5.563, 14.89], [-4.471, 11.072, 14.954], [-0.998, 3.467, 15.056], [-6.582, 8.984, 15.054], [-1.73, 8.357, 15.116], [-3.796, 6.278, 15.153], [-0.663, 1.05, 16.379], [1.419, 3.114, 16.41], [-1.333, 5.888, 16.437], [-4.158, 8.694, 16.454], [-6.233, 6.617, 16.453], [-3.411, 3.802, 16.458], [1.095, 5.54, 17.827], [-4.484, 11.104, 17.827], [-1.714, 8.34, 17.855], [-1.001, 3.451, 17.855], [-6.568, 9.02, 17.846], [-3.797, 6.251, 17.883], [-1.369, 5.906, 19.241], [1.442, 3.11, 19.263], [-4.146, 8.69, 19.269], [-3.443, 3.818, 19.27], [-0.652, 1.02, 19.256], [-6.23, 6.608, 19.268], [1.086, 5.556, 20.662], [-4.458, 11.083, 20.71], [-1.716, 8.353, 20.666], [-1.016, 3.45, 20.631], [-6.553, 8.993, 20.687], [-3.824, 6.248, 20.688]]}}], "notes_on_the_results": {"notes": ["in 1 of its 3 cells the two crystals have mixed, so the interface isn't abrupt: the barrier there is that of the mixed layer found, and not of the contact's own crystal and face, and the interface energy includes the heat of that reaction, as far as this thin cell and short search let it go", "the search could add or remove atoms at the chemical potentials given, as if from a reservoir, and the interface energy includes what that gained; had the two crystals been their only source, with pure elements left over or the alloy's proportions shifted, the same cells would give 0.63 J/m², or less if those elements reacted in turn", "along (001) this ordered alloy is a stack of pure planes, and the search tried only three of each face's four endings, so which parent compound's layer meets the contact, and a surplus of up to a plane, may come from that limit or from only a slight preference"]}, "run_times": ["structure search with the learned potential PET-MAD, 8 runs (113 to 140 atoms): 652 to 967 s each on 16 vCPUs (AMD EPYC).", "r²SCAN relaxation in our DFT code, 3 runs (118 to 128 atoms): 99 to 216 s each on 16 vCPUs (AMD EPYC, Intel Xeon).", "r²SCAN single point in our DFT code (118 atoms): 429 s on 16 vCPUs (AMD EPYC).", "r²SCAN single point in our DFT code, 2 runs (126 to 128 atoms): 94 to 323 s each on 16 vCPUs (AMD EPYC)."]}